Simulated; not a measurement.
{"material": "TaRu on diamond(110)", "family": "contacts to diamond", "design": {"semiconductor": "diamond", "face": "(110)", "contact": "TaRu", "termination": null}, "name": "TaRu on diamond(110)", "semiconductor": "diamond", "semiconductor_face": "(110)", "contact": "TaRu", "contact_structure": "relaxed from COD 1523017", "contact_space_group": "P4/mmm", "spin": "none, so any magnetic order is left out", "terminating_element": null, "segregated_element": null, "method": "Periodic cells of alternating semiconductor and contact, each with two interfaces and its own orientation of the contact, which takes the strain. The learned potential PET-MAD chose each cell's endings and arrangement. Our DFT code then relaxed all but the semiconductor's middle in r²SCAN (PAW, 480 eV). A barrier joins r²SCAN's Fermi level to the bulk's HSE06 band edges through the electrostatic potential in that middle, with spin–orbit coupling in the valence edge. It and the interface energy are means of the cell's two interfaces. The interface energy is against the bulk semiconductor and the strained contact, whose strain energy is the learned potential's, at the chemical potentials given, which are in the middle of any range that is left free, and against the pure element for any added atoms. That with no reservoir has each cell at the potentials that favour it least, of those that the two crystals allow. A relaxation has settled once its forces are under 0.12 eV/Å and the next step promises under 0.03 eV, or once they are under 0.35 eV/Å and two steps have gained under 0.03 eV.", "check_against_measurements": {"summary": "This method failed its comparison with measurements on such contacts. Against published hole barriers of 38 contacts on bare or terminated diamond, it was 0.62 eV off (root mean square), and 0.31 eV too high on average. The difference between two contacts or terminations was 0.66 eV off, which ties with the 0.67 eV of predicting none. Compounds and interface energies are unchecked. That comparison came before terminated faces were made to keep their order, and a rerun of most of those cases was no better. The calculated gap is 5.30 eV, against a measured 5.47 (as quoted by Baumann and Nemanich, Journal of Applied Physics 83, 2072, 1998). So these values are this method's, and aren't known to be a real contact's.", "properties": {}}, "notes": ["every interface is clean and at 0 K; the search lets the outer 3 to 4 Å of each crystal mix, which for a reactive metal can take up most or all of the contact, as that may be only 11 Å thick", "the search is short and can miss the lowest arrangement, and the barriers have no image lowering or band bending", "the k-mesh is shifted to leave out the zone's centre, so states at a band's very edge aren't sampled; a negative barrier means that the Fermi level lies in the band, and its size is rough", "VASP supplied the band edges' small steps from the k-mesh to the true extrema, and the spin–orbit shift"], "caution": "Some of these results are doubtful; see the notes after them.", "electron_barrier_eV": 4.37, "hole_barrier_eV": 0.92, "hse06_band_gap_eV": 5.3, "interface_energy_J_per_m2": 2.19, "interface_energy_with_no_reservoir_J_per_m2": 2.5, "values_are": "means over the cells", "cells_without_a_result": 0, "barrier_standard_error_eV": 0.1, "barrier_standard_error_is": "from the 0.14 eV by which such a contact's cells usually scatter", "chemical_potentials_against_the_elements_eV": {"C": 0.0, "Ta": -0.35, "Ru": -0.35}, "cells": [{"contact_face": "(001)", "contact_strains_percent": [1.2, -4.6], "area_angstrom2": 53.8, "formula": "C168Ru24Ta30", "electron_barrier_eV": 4.32, "hole_barrier_eV": 0.98, "interface_energy_J_per_m2": 2.08, "k_mesh": [6, 2, 1], "largest_force_eV_per_angstrom": 0.245, "relaxation_settled": true, "thickest_mixed_layer_angstrom": 0.0, "contact_atoms": 54, "contact_atoms_over_3.6_angstrom_from_the_semiconductors": 38, "structure_from_the_learned_potential": {"lattice_angstrom": [[2.518, 3.561, 0.0], [-10.071, 7.121, 0.0], [0.815, 1.154, 33.98]], "species": ["Ru", "Ru", "Ru", "Ru", "Ru", "Ru", "Ta", "Ta", "Ta", "Ta", "Ta", "Ta", "C", "C", "C", "C", "C", "C", "C", "C", "C", "C", "C", "C", "C", "C", "C", "C", "C", "C", "C", "C", "C", "C", "C", "C", "C", "C", "C", "C", "C", "C", "C", "C", "C", "C", "C", "C", "C", "C", "C", "C", "C", "C", "C", "C", "C", "C", "C", "C", "C", "C", "C", "C", "C", "C", "C", "C", "C", "C", "C", "C", "C", "C", "C", "C", "C", "C", "C", "C", "C", "C", "C", "C", "C", "C", "C", "C", "C", "C", "C", "C", "C", "C", "C", "C", "C", "C", "C", "C", "C", "C", "C", "C", "C", "C", "C", "C", "C", "C", "C", "C", "C", "C", "C", "C", "C", "C", "C", "C", "C", "C", "C", "C", "C", "C", "C", "C", "C", "C", "C", "C", "C", "C", "C", "C", "C", "C", "C", "C", "C", "C", "C", "C", "C", "C", "C", "C", "C", "C", "C", "C", "C", "C", "C", "C", "C", "C", "C", "C", "C", "C", "C", "C", "C", "C", "C", "C", "C", "C", "C", "C", "C", "C", "C", "C", "C", "C", "C", "C", "Ta", "Ta", "Ta", "Ta", "Ta", "Ta", "Ru", "Ru", "Ru", "Ru", "Ru", "Ru", "Ta", "Ta", "Ta", "Ta", "Ta", "Ta", "Ru", "Ru", "Ru", "Ru", "Ru", "Ru", "Ta", "Ta", "Ta", "Ta", "Ta", "Ta", "Ru", "Ru", "Ru", "Ru", "Ru", "Ru", "Ta", "Ta", "Ta", "Ta", "Ta", "Ta"], "cartesian_positions_angstrom": [[-5.674, 7.581, -10.636], [-5.2, 4.616, -10.587], [-8.662, 6.987, -10.661], [1.018, 2.85, -10.385], [-2.274, 5.178, -10.358], [-1.881, 2.232, -10.245], [-7.374, 8.7, -8.819], [-3.966, 6.457, -8.806], [-6.949, 5.802, -8.835], [-0.609, 4.009, -8.637], [-0.119, 1.018, -8.659], [-3.642, 3.434, -8.652], [-1.239, 5.367, -6.944], [-0.028, 2.634, -6.946], [1.263, 1.803, -6.943], [-3.773, 5.276, -6.958], [-7.559, 9.845, -6.951], [-2.527, 6.204, -6.939], [-5.057, 6.15, -6.929], [-6.273, 8.978, -6.934], [-2.497, 2.678, -6.895], [-1.285, 1.759, -6.898], [-6.312, 5.332, -6.854], [-7.54, 6.241, -6.843], [-5.047, 7.11, -5.692], [-6.285, 8.023, -5.692], [-2.527, 7.111, -5.681], [-8.806, 8.028, -5.675], [-0.001, 0.021, -5.676], [-1.255, 4.455, -5.664], [-3.772, 4.42, -5.683], [-0.008, 3.555, -5.67], [-3.79, 7.972, -5.669], [-2.504, 3.566, -5.658], [1.246, 4.44, -5.654], [-7.54, 7.16, -5.654], [-5.04, 6.224, -4.416], [1.26, 1.789, -4.408], [-3.777, 5.338, -4.425], [-7.549, 9.791, -4.413], [-2.52, 6.232, -4.414], [-6.286, 8.909, -4.416], [-7.545, 6.233, -4.397], [-1.259, 5.35, -4.402], [-0.007, 2.664, -4.405], [-6.296, 5.332, -4.407], [-1.266, 1.775, -4.396], [-2.516, 2.676, -4.4], [-7.553, 7.121, -3.147], [-6.294, 8.011, -3.147], [-2.518, 7.121, -3.147], [-3.777, 4.451, -3.147], [-5.036, 7.121, -3.147], [-3.777, 8.011, -3.147], [-2.518, 3.561, -3.147], [-1.259, 4.451, -3.147], [-7.553, 10.682, -3.147], [-8.812, 8.011, -3.147], [0.0, 3.561, -3.147], [-1.259, 0.89, -3.147], [-6.294, 8.902, -1.888], [-7.553, 6.231, -1.888], [-3.777, 5.341, -1.888], [-2.518, 6.231, -1.888], [-6.294, 5.341, -1.888], [-5.036, 6.231, -1.888], [-1.259, 5.341, -1.888], [-2.518, 2.67, -1.888], [-8.812, 8.902, -1.888], [-7.553, 9.792, -1.888], [-1.259, 1.78, -1.888], [0.0, 2.67, -1.888], [-7.553, 7.121, -0.629], [-6.294, 8.011, -0.629], [-2.518, 7.121, -0.629], [-3.777, 4.451, -0.629], [-5.036, 7.121, -0.629], [-3.777, 8.011, -0.629], [-2.518, 3.561, -0.629], [-1.259, 4.451, -0.629], [-7.553, 10.682, -0.629], [-8.812, 8.011, -0.629], [0.0, 3.561, -0.629], [1.259, 4.451, -0.629], [-6.294, 8.902, 0.629], [-7.553, 6.231, 0.629], [-3.777, 5.341, 0.629], [-2.518, 6.231, 0.629], [-6.294, 5.341, 0.629], [-5.036, 6.231, 0.629], [-1.259, 5.341, 0.629], [-2.518, 2.67, 0.629], [-8.812, 8.902, 0.629], [-7.553, 9.792, 0.629], [-1.259, 1.78, 0.629], [0.0, 2.67, 0.629], [-7.553, 7.121, 1.888], [-6.294, 8.011, 1.888], [-2.518, 7.121, 1.888], [-3.777, 4.451, 1.888], [-5.036, 7.121, 1.888], [-3.777, 8.011, 1.888], [-2.518, 3.561, 1.888], [-1.259, 4.451, 1.888], [-7.553, 10.682, 1.888], [-8.812, 8.011, 1.888], [0.0, 3.561, 1.888], [1.259, 4.451, 1.888], [-6.294, 8.902, 3.147], [-7.553, 6.231, 3.147], [-3.777, 5.341, 3.147], [-2.518, 6.231, 3.147], [-6.294, 5.341, 3.147], [-5.036, 6.231, 3.147], [-1.259, 5.341, 3.147], [-2.518, 2.67, 3.147], [-8.812, 8.902, 3.147], [-7.553, 9.792, 3.147], [-1.259, 1.78, 3.147], [0.0, 2.67, 3.147], [1.261, 4.454, 4.403], [-5.041, 3.559, 4.408], [-6.29, 8.02, 4.41], [-3.778, 8.016, 4.405], [-8.811, 8.01, 4.404], [-10.07, 7.123, 4.399], [-7.547, 7.129, 4.403], [-3.784, 4.45, 4.406], [-5.035, 7.125, 4.411], [-1.259, 4.449, 4.408], [0.003, 3.566, 4.401], [-2.523, 3.567, 4.403], [-6.296, 5.341, 5.668], [-1.26, 1.782, 5.658], [-7.55, 9.792, 5.657], [-2.522, 6.227, 5.669], [-7.55, 6.24, 5.662], [-8.813, 8.904, 5.656], [-0.001, 2.679, 5.664], [-6.287, 8.904, 5.674], [-5.039, 6.234, 5.672], [-3.785, 5.338, 5.668], [-2.522, 2.675, 5.665], [-1.26, 5.335, 5.67], [-6.284, 4.458, 6.923], [-7.554, 10.676, 6.911], [-1.253, 0.894, 6.909], [-2.518, 7.11, 6.926], [-8.816, 8.014, 6.916], [0.001, 3.572, 6.925], [-6.294, 8.016, 6.938], [-7.555, 7.126, 6.93], [-3.786, 4.448, 6.934], [-5.028, 7.133, 6.936], [-1.271, 4.443, 6.933], [-2.53, 3.556, 6.935], [-6.284, 5.38, 8.18], [-2.537, 6.19, 8.183], [-7.565, 9.781, 8.169], [-1.248, 1.79, 8.166], [0.005, 2.673, 8.18], [-7.544, 6.245, 8.195], [-6.293, 8.93, 8.193], [-8.82, 8.903, 8.178], [-2.52, 2.64, 8.189], [-1.273, 5.327, 8.199], [-5.028, 6.242, 8.21], [-3.792, 5.328, 8.216], [-2.539, 7.109, 9.365], [-6.274, 4.462, 9.366], [2.5, 3.554, 9.4], [-1.237, 0.9, 9.402], [-5.011, 7.205, 9.444], [-3.804, 4.36, 9.445], [-7.543, 7.146, 9.452], [-1.274, 4.419, 9.456], [-2.52, 3.497, 9.463], [-6.297, 8.072, 9.468], [-8.829, 7.981, 9.45], [0.019, 3.593, 9.452], [-8.954, 6.349, 11.158], [0.114, 5.201, 11.168], [0.602, 2.21, 11.143], [-3.146, 7.543, 11.353], [-6.12, 6.887, 11.317], [-2.708, 4.639, 11.333], [1.871, 3.984, 12.757], [-7.812, 8.162, 12.865], [-1.028, 3.368, 12.9], [-4.895, 8.726, 13.108], [-3.944, 2.796, 13.158], [-4.42, 5.763, 13.146], [-2.52, 4.437, 14.743], [0.459, 4.992, 14.779], [-6.33, 7.1, 14.722], [-3.169, 7.549, 14.714], [0.63, 2.193, 14.804], [-6.766, 10.088, 14.748], [-1.471, 6.353, 16.328], [-1.06, 3.388, 16.69], [-4.877, 8.749, 16.234], [-4.44, 5.777, 16.169], [1.917, 3.952, 16.807], [-7.744, 8.109, 16.7], [-3.031, 4.783, 18.17], [0.074, 5.256, 18.192], [-5.921, 6.819, 18.296], [-3.31, 7.647, 18.2], [0.697, 2.143, 18.298], [-6.239, 9.716, 18.321], [-1.516, 6.379, 19.862], [-1.121, 3.428, 19.692], [-4.826, 8.717, 20.316], [-4.384, 5.741, 20.272], [1.856, 3.992, 19.791], [-7.793, 8.141, 20.119], [-2.499, 4.408, 21.759], [0.191, 5.17, 21.7], [-6.106, 6.951, 21.775], [-2.952, 7.406, 21.784], [0.355, 2.379, 21.701], [-6.754, 10.065, 21.737]]}, "structure_relaxed_in_r2scan": {"lattice_angstrom": [[2.518, 3.561, 0.0], [-10.071, 7.121, 0.0], [0.843, 1.125, 33.76]], "species": ["Ru", "Ru", "Ru", "Ru", "Ru", "Ru", "Ta", "Ta", "Ta", "Ta", "Ta", "Ta", "C", "C", "C", "C", "C", "C", "C", "C", "C", "C", "C", "C", "C", "C", "C", "C", "C", "C", "C", "C", "C", "C", "C", "C", "C", "C", "C", "C", "C", "C", "C", "C", "C", "C", "C", "C", "C", "C", "C", "C", "C", "C", "C", "C", "C", "C", "C", "C", "C", "C", "C", "C", "C", "C", "C", "C", "C", "C", "C", "C", "C", "C", "C", "C", "C", "C", "C", "C", "C", "C", "C", "C", "C", "C", "C", "C", "C", "C", "C", "C", "C", "C", "C", "C", "C", "C", "C", "C", "C", "C", "C", "C", "C", "C", "C", "C", "C", "C", "C", "C", "C", "C", "C", "C", "C", "C", "C", "C", "C", "C", "C", "C", "C", "C", "C", "C", "C", "C", "C", "C", "C", "C", "C", "C", "C", "C", "C", "C", "C", "C", "C", "C", "C", "C", "C", "C", "C", "C", "C", "C", "C", "C", "C", "C", "C", "C", "C", "C", "C", "C", "C", "C", "C", "C", "C", "C", "C", "C", "C", "C", "C", "C", "C", "C", "C", "C", "C", "C", "Ta", "Ta", "Ta", "Ta", "Ta", "Ta", "Ru", "Ru", "Ru", "Ru", "Ru", "Ru", "Ta", "Ta", "Ta", "Ta", "Ta", "Ta", "Ru", "Ru", "Ru", "Ru", "Ru", "Ru", "Ta", "Ta", "Ta", "Ta", "Ta", "Ta", "Ru", "Ru", "Ru", "Ru", "Ru", "Ru", "Ta", "Ta", "Ta", "Ta", "Ta", "Ta"], "cartesian_positions_angstrom": [[-5.646, 7.59, -10.54], [-5.185, 4.617, -10.486], [-8.639, 7.008, -10.586], [1.018, 2.86, -10.46], [-2.258, 5.19, -10.28], [-1.881, 2.244, -10.226], [-7.369, 8.724, -8.816], [-3.949, 6.485, -8.764], [-6.918, 5.824, -8.852], [-0.614, 4.02, -8.625], [-0.149, 1.034, -8.663], [-3.61, 3.461, -8.616], [-1.225, 5.398, -6.944], [-0.028, 2.614, -6.955], [1.265, 1.808, -6.938], [-3.767, 5.286, -6.942], [-7.563, 9.854, -6.951], [-2.519, 6.214, -6.922], [-5.072, 6.131, -6.922], [-6.267, 9.01, -6.932], [-2.474, 2.703, -6.858], [-1.296, 1.749, -6.869], [-6.319, 5.308, -6.856], [-7.536, 6.263, -6.85], [-5.05, 7.106, -5.699], [-6.28, 8.031, -5.704], [-2.527, 7.113, -5.674], [-8.804, 8.024, -5.686], [0.0, 0.025, -5.674], [-1.248, 4.461, -5.658], [-3.775, 4.429, -5.667], [-0.009, 3.558, -5.662], [-3.795, 7.975, -5.668], [-2.5, 3.579, -5.644], [1.247, 4.434, -5.653], [-7.536, 7.166, -5.674], [-5.047, 6.225, -4.418], [1.261, 1.784, -4.413], [-3.783, 5.34, -4.412], [-7.549, 9.794, -4.416], [-2.522, 6.228, -4.408], [-6.285, 8.91, -4.42], [-7.548, 6.246, -4.407], [-1.254, 5.353, -4.404], [-0.005, 2.662, -4.411], [-6.305, 5.334, -4.401], [-1.263, 1.773, -4.391], [-2.509, 2.676, -4.388], [-7.553, 7.121, -3.147], [-6.294, 8.011, -3.147], [-2.518, 7.121, -3.147], [-3.777, 4.451, -3.147], [-5.036, 7.121, -3.147], [-3.777, 8.011, -3.147], [-2.518, 3.561, -3.147], [-1.259, 4.451, -3.147], [-7.553, 10.682, -3.147], [-8.812, 8.011, -3.147], [0.0, 3.561, -3.147], [-1.259, 0.89, -3.147], [-6.294, 8.902, -1.888], [-7.553, 6.231, -1.888], [-3.777, 5.341, -1.888], [-2.518, 6.231, -1.888], [-6.294, 5.341, -1.888], [-5.036, 6.231, -1.888], [-1.259, 5.341, -1.888], [-2.518, 2.67, -1.888], [-8.812, 8.902, -1.888], [-7.553, 9.792, -1.888], [-1.259, 1.78, -1.888], [0.0, 2.67, -1.888], [-7.553, 7.121, -0.629], [-6.294, 8.011, -0.629], [-2.518, 7.121, -0.629], [-3.777, 4.451, -0.629], [-5.036, 7.121, -0.629], [-3.777, 8.011, -0.629], [-2.518, 3.561, -0.629], [-1.259, 4.451, -0.629], [-7.553, 10.682, -0.629], [-8.812, 8.011, -0.629], [0.0, 3.561, -0.629], [1.259, 4.451, -0.629], [-6.294, 8.902, 0.629], [-7.553, 6.231, 0.629], [-3.777, 5.341, 0.629], [-2.518, 6.231, 0.629], [-6.294, 5.341, 0.629], [-5.036, 6.231, 0.629], [-1.259, 5.341, 0.629], [-2.518, 2.67, 0.629], [-8.812, 8.902, 0.629], [-7.553, 9.792, 0.629], [-1.259, 1.78, 0.629], [0.0, 2.67, 0.629], [-7.553, 7.121, 1.888], [-6.294, 8.011, 1.888], [-2.518, 7.121, 1.888], [-3.777, 4.451, 1.888], [-5.036, 7.121, 1.888], [-3.777, 8.011, 1.888], [-2.518, 3.561, 1.888], [-1.259, 4.451, 1.888], [-7.553, 10.682, 1.888], [-8.812, 8.011, 1.888], [0.0, 3.561, 1.888], [1.259, 4.451, 1.888], [-6.294, 8.902, 3.147], [-7.553, 6.231, 3.147], [-3.777, 5.341, 3.147], [-2.518, 6.231, 3.147], [-6.294, 5.341, 3.147], [-5.036, 6.231, 3.147], [-1.259, 5.341, 3.147], [-2.518, 2.67, 3.147], [-8.812, 8.902, 3.147], [-7.553, 9.792, 3.147], [-1.259, 1.78, 3.147], [0.0, 2.67, 3.147], [1.257, 4.45, 4.4], [-5.038, 3.558, 4.408], [-6.294, 8.014, 4.41], [-3.775, 8.011, 4.405], [-8.814, 8.008, 4.403], [-10.073, 7.119, 4.402], [-7.552, 7.123, 4.404], [-3.781, 4.45, 4.412], [-5.036, 7.124, 4.409], [-1.258, 4.449, 4.407], [-0.0, 3.56, 4.408], [-2.52, 3.564, 4.408], [-6.292, 5.35, 5.661], [-1.261, 1.78, 5.657], [-7.557, 9.788, 5.657], [-2.521, 6.226, 5.669], [-7.554, 6.236, 5.664], [-8.815, 8.899, 5.657], [-0.002, 2.667, 5.663], [-6.293, 8.905, 5.668], [-5.032, 6.238, 5.674], [-3.782, 5.34, 5.675], [-2.523, 2.665, 5.663], [-1.264, 5.336, 5.668], [-6.281, 4.469, 6.919], [-7.561, 10.676, 6.902], [-1.255, 0.896, 6.906], [-2.524, 7.112, 6.923], [-8.82, 8.003, 6.918], [0.002, 3.571, 6.922], [-6.293, 8.011, 6.93], [-7.555, 7.125, 6.925], [-3.784, 4.439, 6.943], [-5.02, 7.139, 6.938], [-1.269, 4.44, 6.928], [-2.526, 3.549, 6.933], [-6.272, 5.386, 8.187], [-2.534, 6.19, 8.189], [-7.569, 9.772, 8.159], [-1.244, 1.8, 8.167], [0.012, 2.676, 8.174], [-7.544, 6.241, 8.192], [-6.295, 8.924, 8.18], [-8.823, 8.893, 8.172], [-2.52, 2.641, 8.192], [-1.27, 5.325, 8.2], [-5.016, 6.252, 8.216], [-3.788, 5.325, 8.222], [-2.534, 7.092, 9.366], [-6.269, 4.488, 9.373], [2.474, 3.53, 9.371], [-1.22, 0.924, 9.382], [-4.999, 7.226, 9.439], [-3.803, 4.345, 9.45], [-7.551, 7.142, 9.438], [-1.263, 4.424, 9.455], [-2.506, 3.499, 9.467], [-6.304, 8.072, 9.459], [-8.846, 7.957, 9.458], [0.03, 3.618, 9.469], [-8.979, 6.334, 11.131], [0.151, 5.199, 11.177], [0.615, 2.214, 11.14], [-3.153, 7.53, 11.368], [-6.122, 6.87, 11.28], [-2.701, 4.63, 11.332], [1.881, 3.99, 12.741], [-7.814, 8.166, 12.795], [-1.017, 3.373, 12.973], [-4.887, 8.738, 13.002], [-3.95, 2.785, 13.102], [-4.425, 5.764, 13.056], [-2.622, 4.504, 14.689], [0.491, 4.969, 14.706], [-6.356, 7.118, 14.665], [-3.201, 7.571, 14.646], [0.748, 2.116, 14.764], [-6.728, 10.066, 14.666], [-1.481, 6.362, 16.272], [-1.032, 3.372, 16.449], [-4.875, 8.752, 16.179], [-4.466, 5.796, 16.092], [1.945, 3.932, 16.76], [-7.742, 8.112, 16.704], [-3.004, 4.769, 18.033], [0.15, 5.207, 18.046], [-5.902, 6.812, 18.211], [-3.33, 7.669, 18.064], [0.692, 2.15, 18.231], [-6.226, 9.71, 18.243], [-1.488, 6.368, 19.568], [-1.104, 3.425, 19.517], [-4.764, 8.683, 20.184], [-4.356, 5.728, 20.097], [1.874, 3.986, 19.829], [-7.749, 8.117, 20.007], [-2.502, 4.414, 21.609], [0.093, 5.243, 21.512], [-6.028, 6.908, 21.629], [-2.874, 7.362, 21.61], [0.35, 2.39, 21.569], [-6.606, 9.974, 21.587]]}}, {"contact_face": "(001)", "contact_strains_percent": [2.8, -6.1], "area_angstrom2": 44.8, "formula": "C120Ru20Ta25", "electron_barrier_eV": 4.43, "hole_barrier_eV": 0.87, "interface_energy_J_per_m2": 2.29, "k_mesh": [6, 4, 1], "largest_force_eV_per_angstrom": 0.258, "relaxation_settled": true, "thickest_mixed_layer_angstrom": 0.0, "contact_atoms": 45, "contact_atoms_over_3.6_angstrom_from_the_semiconductors": 32, "structure_from_the_learned_potential": {"lattice_angstrom": [[2.518, 3.561, 0.0], [-7.553, 7.121, 0.0], [0.862, 1.203, 31.424]], "species": ["Ru", "Ru", "Ru", "Ru", "Ru", "Ta", "Ta", "Ta", "Ta", "Ta", "C", "C", "C", "C", "C", "C", "C", "C", "C", "C", "C", "C", "C", "C", "C", "C", "C", "C", "C", "C", "C", "C", "C", "C", "C", "C", "C", "C", "C", "C", "C", "C", "C", "C", "C", "C", "C", "C", "C", "C", "C", "C", "C", "C", "C", "C", "C", "C", "C", "C", "C", "C", "C", "C", "C", "C", "C", "C", "C", "C", "C", "C", "C", "C", "C", "C", "C", "C", "C", "C", "C", "C", "C", "C", "C", "C", "C", "C", "C", "C", "C", "C", "C", "C", "C", "C", "C", "C", "C", "C", "C", "C", "C", "C", "C", "C", "C", "C", "C", "C", "C", "C", "C", "C", "C", "C", "C", "C", "C", "C", "C", "C", "C", "C", "C", "C", "C", "C", "C", "C", "Ta", "Ta", "Ta", "Ta", "Ta", "Ru", "Ru", "Ru", "Ru", "Ru", "Ta", "Ta", "Ta", "Ta", "Ta", "Ru", "Ru", "Ru", "Ru", "Ru", "Ta", "Ta", "Ta", "Ta", "Ta", "Ru", "Ru", "Ru", "Ru", "Ru", "Ta", "Ta", "Ta", "Ta", "Ta"], "cartesian_positions_angstrom": [[-0.462, 4.264, -10.62], [-3.511, 3.54, -10.586], [0.08, 1.387, -10.574], [-4.024, 6.41, -10.327], [-4.488, 9.21, -10.266], [-1.663, 2.484, -8.849], [-2.249, 5.277, -8.816], [1.248, 3.223, -8.714], [-5.831, 7.443, -8.658], [-2.63, 8.158, -8.642], [-3.76, 5.38, -6.949], [-6.277, 8.906, -6.942], [-0.019, 2.618, -6.948], [-5.049, 6.211, -6.926], [-2.517, 6.29, -6.919], [-5.017, 9.792, -6.904], [-1.264, 5.391, -6.892], [-3.78, 8.899, -6.885], [-1.251, 1.735, -6.886], [-2.505, 2.63, -6.866], [-0.009, 3.554, -5.7], [-3.764, 4.466, -5.697], [-1.26, 4.445, -5.677], [-2.508, 3.579, -5.673], [-6.286, 8.011, -5.667], [-5.038, 7.128, -5.664], [-2.516, 7.154, -5.667], [0.013, 0.001, -5.657], [-3.785, 8.006, -5.643], [1.259, 4.416, -5.667], [-0.008, 2.671, -4.422], [1.258, 1.787, -4.408], [-3.77, 5.353, -4.418], [-1.255, 5.342, -4.411], [-2.522, 2.673, -4.409], [-5.046, 6.232, -4.408], [-2.505, 6.24, -4.412], [-1.268, 1.78, -4.41], [-5.029, 9.787, -4.398], [-3.78, 8.896, -4.397], [-5.036, 7.121, -3.147], [-3.777, 8.011, -3.147], [-2.518, 3.561, -3.147], [-1.259, 4.451, -3.147], [-2.518, 7.121, -3.147], [-3.777, 4.451, -3.147], [-5.036, 10.682, -3.147], [-6.294, 8.011, -3.147], [0.0, 3.561, -3.147], [1.259, 4.451, -3.147], [-3.777, 8.902, -1.888], [-5.036, 6.231, -1.888], [-1.259, 5.341, -1.888], [-2.518, 2.67, -1.888], [-3.777, 5.341, -1.888], [-2.518, 6.231, -1.888], [1.259, 1.78, -1.888], [-5.036, 9.792, -1.888], [-1.259, 1.78, -1.888], [0.0, 2.67, -1.888], [-5.036, 7.121, -0.629], [-3.777, 8.011, -0.629], [-2.518, 3.561, -0.629], [-1.259, 4.451, -0.629], [-2.518, 7.121, -0.629], [-3.777, 4.451, -0.629], [-7.553, 7.121, -0.629], [-6.294, 8.011, -0.629], [0.0, 3.561, -0.629], [1.259, 4.451, -0.629], [-3.777, 8.902, 0.629], [-5.036, 6.231, 0.629], [-1.259, 5.341, 0.629], [-2.518, 2.67, 0.629], [-3.777, 5.341, 0.629], [-2.518, 6.231, 0.629], [1.259, 1.78, 0.629], [-5.036, 9.792, 0.629], [-1.259, 1.78, 0.629], [0.0, 2.67, 0.629], [-5.036, 7.121, 1.888], [-3.777, 8.011, 1.888], [-2.518, 3.561, 1.888], [-1.259, 4.451, 1.888], [-2.518, 7.121, 1.888], [-3.777, 4.451, 1.888], [-5.036, 10.682, 1.888], [-6.294, 8.011, 1.888], [0.0, 3.561, 1.888], [1.259, 4.451, 1.888], [-3.777, 8.902, 3.147], [-5.036, 6.231, 3.147], [-1.259, 5.341, 3.147], [-2.518, 2.67, 3.147], [-3.777, 5.341, 3.147], [-2.518, 6.231, 3.147], [-6.294, 8.902, 3.147], [-5.036, 9.792, 3.147], [-1.259, 1.78, 3.147], [0.0, 2.67, 3.147], [-2.526, 7.124, 4.399], [-3.782, 8.018, 4.399], [-5.041, 7.133, 4.404], [-0.011, -0.003, 4.406], [1.252, 4.454, 4.408], [-1.263, 4.457, 4.408], [-3.782, 4.446, 4.411], [-0.006, 3.562, 4.412], [-2.521, 3.563, 4.415], [-6.307, 8.011, 4.407], [-3.771, 8.909, 5.652], [-2.534, 6.236, 5.666], [-5.039, 9.764, 5.665], [-5.036, 6.222, 5.653], [-1.262, 5.383, 5.666], [-3.78, 5.353, 5.655], [-1.26, 1.788, 5.677], [1.245, 1.77, 5.686], [-0.007, 2.661, 5.681], [-2.504, 2.686, 5.693], [1.267, 4.4, 6.879], [-0.017, 3.611, 6.883], [-5.038, 10.619, 6.917], [-1.265, 4.511, 6.904], [-2.526, 7.128, 6.902], [-3.77, 8.022, 6.891], [-5.018, 7.131, 6.93], [-3.786, 4.452, 6.94], [-6.314, 7.969, 6.942], [-2.501, 3.606, 6.951], [-1.295, 6.505, 8.698], [-4.342, 5.824, 8.662], [-4.967, 8.692, 8.657], [-0.93, 3.667, 8.852], [-0.333, 0.869, 8.832], [-3.132, 7.61, 10.262], [-2.674, 4.766, 10.562], [-6.109, 6.864, 10.354], [0.386, 5.445, 10.625], [0.923, 2.606, 10.595], [-0.891, 3.69, 12.189], [-0.15, 0.693, 12.227], [-4.698, 8.549, 12.266], [-4.519, 5.898, 12.267], [-1.594, 6.679, 12.215], [0.392, 5.455, 13.663], [0.905, 2.601, 13.73], [-6.16, 6.882, 14.217], [-3.113, 7.587, 14.235], [-2.622, 4.744, 13.81], [-0.831, 3.66, 15.716], [-0.615, 0.979, 15.708], [-5.094, 8.78, 15.712], [-4.227, 5.719, 15.719], [-1.096, 6.364, 15.721], [0.404, 5.457, 17.768], [0.906, 2.603, 17.68], [-6.165, 6.883, 17.208], [-3.123, 7.59, 17.206], [-2.627, 4.75, 17.654], [-0.855, 3.678, 19.242], [-0.136, 0.682, 19.226], [-4.733, 8.563, 19.176], [-4.558, 5.914, 19.16], [-1.584, 6.671, 19.19]]}, "structure_relaxed_in_r2scan": {"lattice_angstrom": [[2.518, 3.561, 0.0], [-7.553, 7.121, 0.0], [0.939, 1.297, 31.253]], "species": ["Ru", "Ru", "Ru", "Ru", "Ru", "Ta", "Ta", "Ta", "Ta", "Ta", "C", "C", "C", "C", "C", "C", "C", "C", "C", "C", "C", "C", "C", "C", "C", "C", "C", "C", "C", "C", "C", "C", "C", "C", "C", "C", "C", "C", "C", "C", "C", "C", "C", "C", "C", "C", "C", "C", "C", "C", "C", "C", "C", "C", "C", "C", "C", "C", "C", "C", "C", "C", "C", "C", "C", "C", "C", "C", "C", "C", "C", "C", "C", "C", "C", "C", "C", "C", "C", "C", "C", "C", "C", "C", "C", "C", "C", "C", "C", "C", "C", "C", "C", "C", "C", "C", "C", "C", "C", "C", "C", "C", "C", "C", "C", "C", "C", "C", "C", "C", "C", "C", "C", "C", "C", "C", "C", "C", "C", "C", "C", "C", "C", "C", "C", "C", "C", "C", "C", "C", "Ta", "Ta", "Ta", "Ta", "Ta", "Ru", "Ru", "Ru", "Ru", "Ru", "Ta", "Ta", "Ta", "Ta", "Ta", "Ru", "Ru", "Ru", "Ru", "Ru", "Ta", "Ta", "Ta", "Ta", "Ta", "Ru", "Ru", "Ru", "Ru", "Ru", "Ta", "Ta", "Ta", "Ta", "Ta"], "cartesian_positions_angstrom": [[-0.487, 4.215, -10.553], [-3.523, 3.526, -10.559], [0.064, 1.362, -10.463], [-4.013, 6.393, -10.368], [-4.451, 9.224, -10.233], [-1.74, 2.434, -8.866], [-2.27, 5.218, -8.805], [1.253, 3.218, -8.671], [-5.746, 7.482, -8.669], [-2.651, 8.127, -8.626], [-3.772, 5.37, -6.933], [-6.278, 8.915, -6.94], [-0.02, 2.614, -6.934], [-5.072, 6.175, -6.95], [-2.527, 6.292, -6.925], [-5.019, 9.798, -6.885], [-1.24, 5.438, -6.91], [-3.818, 8.867, -6.871], [-1.259, 1.746, -6.887], [-2.504, 2.69, -6.864], [-0.014, 3.558, -5.696], [-3.765, 4.464, -5.68], [-1.249, 4.472, -5.693], [-2.497, 3.593, -5.675], [-6.295, 8.0, -5.668], [-5.05, 7.109, -5.663], [-2.517, 7.15, -5.664], [-0.0, 0.006, -5.658], [-3.795, 7.992, -5.653], [1.248, 4.424, -5.67], [-0.009, 2.67, -4.419], [1.255, 1.785, -4.412], [-3.774, 5.349, -4.408], [-1.25, 5.349, -4.414], [-2.51, 2.681, -4.405], [-5.046, 6.22, -4.409], [-2.512, 6.234, -4.41], [-1.262, 1.777, -4.405], [-5.036, 9.791, -4.397], [-3.788, 8.891, -4.394], [-5.036, 7.121, -3.147], [-3.777, 8.011, -3.147], [-2.518, 3.561, -3.147], [-1.259, 4.451, -3.147], [-2.518, 7.121, -3.147], [-3.777, 4.451, -3.147], [-5.036, 10.682, -3.147], [-6.294, 8.011, -3.147], [0.0, 3.561, -3.147], [1.259, 4.451, -3.147], [-3.777, 8.902, -1.888], [-5.036, 6.231, -1.888], [-1.259, 5.341, -1.888], [-2.518, 2.67, -1.888], [-3.777, 5.341, -1.888], [-2.518, 6.231, -1.888], [1.259, 1.78, -1.888], [-5.036, 9.792, -1.888], [-1.259, 1.78, -1.888], [0.0, 2.67, -1.888], [-5.036, 7.121, -0.629], [-3.777, 8.011, -0.629], [-2.518, 3.561, -0.629], [-1.259, 4.451, -0.629], [-2.518, 7.121, -0.629], [-3.777, 4.451, -0.629], [-7.553, 7.121, -0.629], [-6.294, 8.011, -0.629], [0.0, 3.561, -0.629], [1.259, 4.451, -0.629], [-3.777, 8.902, 0.629], [-5.036, 6.231, 0.629], [-1.259, 5.341, 0.629], [-2.518, 2.67, 0.629], [-3.777, 5.341, 0.629], [-2.518, 6.231, 0.629], [1.259, 1.78, 0.629], [-5.036, 9.792, 0.629], [-1.259, 1.78, 0.629], [0.0, 2.67, 0.629], [-5.036, 7.121, 1.888], [-3.777, 8.011, 1.888], [-2.518, 3.561, 1.888], [-1.259, 4.451, 1.888], [-2.518, 7.121, 1.888], [-3.777, 4.451, 1.888], [-5.036, 10.682, 1.888], [-6.294, 8.011, 1.888], [0.0, 3.561, 1.888], [1.259, 4.451, 1.888], [-3.777, 8.902, 3.147], [-5.036, 6.231, 3.147], [-1.259, 5.341, 3.147], [-2.518, 2.67, 3.147], [-3.777, 5.341, 3.147], [-2.518, 6.231, 3.147], [-6.294, 8.902, 3.147], [-5.036, 9.792, 3.147], [-1.259, 1.78, 3.147], [0.0, 2.67, 3.147], [-2.519, 7.119, 4.396], [-3.761, 8.024, 4.397], [-5.025, 7.139, 4.405], [-0.006, -0.002, 4.41], [1.253, 4.448, 4.414], [-1.252, 4.455, 4.406], [-3.78, 4.45, 4.413], [-0.002, 3.555, 4.402], [-2.513, 3.571, 4.413], [-6.3, 8.005, 4.409], [-3.758, 8.928, 5.652], [-2.52, 6.225, 5.657], [-5.04, 9.761, 5.664], [-5.02, 6.249, 5.661], [-1.25, 5.372, 5.667], [-3.78, 5.352, 5.668], [-1.263, 1.768, 5.69], [1.246, 1.767, 5.682], [-0.017, 2.646, 5.671], [-2.503, 2.677, 5.687], [1.249, 4.368, 6.902], [-0.008, 3.558, 6.861], [-5.025, 10.625, 6.915], [-1.252, 4.494, 6.887], [-2.536, 7.116, 6.881], [-3.736, 8.049, 6.872], [-5.0, 7.176, 6.951], [-3.792, 4.435, 6.943], [-6.3, 7.981, 6.935], [-2.494, 3.619, 6.929], [-1.266, 6.532, 8.654], [-4.35, 5.851, 8.668], [-4.924, 8.762, 8.63], [-0.816, 3.738, 8.854], [-0.275, 0.961, 8.814], [-3.099, 7.65, 10.226], [-2.613, 4.834, 10.453], [-6.069, 6.922, 10.406], [0.452, 5.543, 10.55], [0.972, 2.675, 10.545], [-0.872, 3.805, 12.147], [-0.2, 0.805, 12.156], [-4.655, 8.557, 12.167], [-4.362, 5.898, 12.24], [-1.524, 6.767, 12.163], [0.448, 5.528, 13.62], [0.955, 2.668, 13.654], [-6.1, 6.942, 14.006], [-3.06, 7.646, 14.183], [-2.543, 4.8, 13.907], [-0.71, 3.683, 15.637], [-0.492, 1.06, 15.608], [-5.01, 8.853, 15.583], [-4.255, 5.819, 15.643], [-1.069, 6.386, 15.648], [0.478, 5.508, 17.645], [0.936, 2.667, 17.536], [-6.11, 6.951, 17.078], [-3.063, 7.658, 17.185], [-2.548, 4.803, 17.451], [-0.781, 3.721, 19.111], [-0.085, 0.725, 19.117], [-4.744, 8.658, 19.054], [-4.474, 6.021, 19.037], [-1.441, 6.718, 19.059]]}}], "notes_on_the_results": {"notes": ["the search could add or remove atoms at the chemical potentials given, as if from a reservoir, and the interface energy includes what that gained; had the two crystals been their only source, with pure elements left over, the same cells would give 2.50 J/m², or less if those elements reacted in turn", "the learned potential has this contact's own cell up to 4% from r²SCAN's, so its choice of cells, and the strain energy that the interface energy rests on, are less sure"]}, "run_times": ["structure search with the learned potential PET-MAD, 5 runs (102 to 222 atoms): 669 to 1,438 s each on 16 vCPUs (AMD EPYC).", "r²SCAN relaxation in our DFT code, 2 runs (165 to 222 atoms): 709 to 1,117 s each on 16 vCPUs (AMD EPYC, Intel Xeon).", "r²SCAN single point in our DFT code (222 atoms): 469 s on 16 vCPUs (AMD EPYC).", "r²SCAN single point in our DFT code (165 atoms): 162 s on 16 vCPUs (AMD EPYC)."]}